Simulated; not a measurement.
{"formula": "CaNb2O4", "space_group": "Pbcm", "property": "point defect", "of": {"defect": "Cl on O's site", "site": ["O", "4d", 0.4941, 0.6402, 0.25]}, "method": {"name": "HSE06 supercell at one k-point, with the atoms relaxed from where r²SCAN left them after a search in PBEsol, and corrected for its size, with r²SCAN's changes of energy in a larger supercell of 224 atoms", "program": "VASP 6.6.1, with our DFT code for the band gap and the permittivities, and pydefect 0.10.1 for the correction", "known_error": "Twenty donors' levels were 0.13 eV from measured ones on average, but the eight deeper than 0.1 eV were 0.3 off and the worst 1.2; it binds localised holes less deeply than our study in r²SCAN, by up to 2 eV in the widest gaps; those tests had no larger supercell and no relaxation in the hybrid."}, "notes": ["The study in r²SCAN has these doubts. A charge more negative than −1 would be unusual for this defect, and isn't counted. Its last electrons may be trapped on the host's atoms beside it. Whether a charge more negative than −1 is stable isn't known, since that turns on an energy that this method can't give. The hybrid started only from its structures, so a level beside a charge of −2 isn't settled here either.", "Only the nearest neighbours are listed, so longer bonds may be left out. An element's sites are numbered in the order in which the structure lists them.", "The remaining notes are on the crystal's structure and ground state.", "The gap in r²SCAN is typically 20 to 30% too narrow, by our tests."], "caution": "Some of these results are doubtful; see the notes after them.", "values": {"host_band_gap_eV": 2.07, "stable_charges": [1, -1], "further_charges_may_be_stable": true, "transition_levels": [{"charges": "+1/-1", "above_valence_band_eV": 0.99, "below_conduction_band_eV": 1.08}]}, "structure": {"cell": {"a": 5.058, "b": 11.898, "c": 5.844}, "sites": [["Ca", "4d", 0.1915, 0.0037, 0.25], ["Nb", "4c", 0.3439, 0.25, 0], ["Nb", "4d", 0.1597, 0.7464, 0.25], ["O", "4d", 0.4861, 0.8565, 0.25], ["O", "4d", 0.4941, 0.6402, 0.25], ["O", "8e", 0.0074, 0.1379, 0.5043]], "relaxed_in": "r²SCAN", "starting_structure": "a measured one from the Crystallography Open Database"}, "ground_state": {"method": "r²SCAN", "program": "our DFT code", "energy_above_hull_meV_per_atom": 0, "magnetic_order": "none"}, "notes_on_the_results": {"notes": ["Charges from +1 to −3 were calculated, in a supercell of 112 atoms whose images lie 11.7 Å apart. There, at one mean-value k-point, away from Γ, VASP relaxed 52 defect structures with PBEsol, and then, with r²SCAN, the best at each charge that the defect held. A relaxation stops, often at its first step in the second functional, once it is predicted to gain under 4 meV more in the first or 8 meV in the second, and that gain is counted. One that runs out of steps may have up to 50 meV left. The size correction (after Kumagai and Oba) uses a static permittivity of 7.8 to 14.0 by axis. Each of three sites of O had its own search through the charges. The numbers here are for the site O2, on which the defect costs least in PBEsol at a charge of +1.", "VASP then relaxed the perfect cell and six of the defect's structures in HSE06, on the same lattice. The perfect cell's atoms moved by up to 0.02 Å, which gained 0.18 eV, and the defect's structures were given the same moves beforehand. The valence-band top is the perfect cell's highest level, moved by r²SCAN's step from its k-point to the true top. The gap of 2.07 eV is HSE06's by our DFT code on r²SCAN's structure, less the 0.01 eV by which relaxing narrowed it at the cell's k-point.", "With r²SCAN, VASP also relaxed the states that are stable or nearly so in a larger supercell, of 224 atoms whose images lie 15.5 Å apart, and corrected them likewise. That changed their energies by −0.02 eV at +1, +0.01 eV at 0, −0.02 eV at −1, −0.05 eV at −2 and −0.04 eV at −3. HSE06 wasn't run in that cell, and its energies at those charges are given the same changes.", "As the Fermi level rises through the gap, the defect's charge seems to go from +1 to −1, then −2. (+1/−1) lies 0.99 eV above the valence-band top and 1.08 eV below the conduction-band bottom. It takes more than one electron at once, but there the charge 0 lies 0.03 eV higher, so near that a negative U isn't shown. (−1/−2) isn't settled, and came out 1.85 eV above the valence-band top and 0.22 eV below the conduction-band bottom.", "Counting from the valence-band top, the study from r²SCAN's energies, in HSE06's gap of 2.08 eV on r²SCAN's structure, has (+1/0) unsettled at 0.85 eV; (0/−1) at 1.06 eV; (−1/−2) at 1.86 eV. That study's energy at a charge of 0 isn't plain r²SCAN's, whose self-interaction tends to spread a carrier. The trapped hole's energy is taken from its orbital, as calculated in the same structure without that carrier. Not all of that study's levels are settled.", "At a charge of +1, it has 3 Nb at 2.43 to 2.57 Å, 1 Ca at 2.57 Å and 3 O at 2.87 Å, where O had 3 Nb at 2.11 Å, 1 Ca at 2.28 Å and 3 O at 2.54 to 2.94 Å (of which 1 O is now 3.08 Å away), and lies 0.6 Å off the site. At a charge of −1, it has 1 Nb at 2.53 Å, 3 O at 2.55 to 2.68 Å and 4 Ca at 2.59 to 3.00 Å, where O had 3 Nb at 2.11 Å, 1 Ca at 2.28 Å and 1 O at 2.54 Å (of which 2 Nb are now 3.30 Å away and 1 O is now 3.80 Å away), and lies 1.4 Å off the site. At a charge of −2, with one unpaired electron and 75% of the atoms' spin on three Nb, it has 4 O at 2.52 to 3.07 Å, 1 Nb at 2.53 Å and 4 Ca at 2.57 to 2.97 Å, where O had 3 Nb at 2.11 Å, 1 Ca at 2.28 Å and 1 O at 2.54 Å (of which 2 Nb are now 3.37 Å away and 1 O is now 3.87 Å away), and lies 1.5 Å off the site.", "The defect's own relaxation in HSE06 gained 0.01 eV at +1, 0.01 eV at 0, 0.01 eV at −1, 0.02 eV at −2 and 0.08 eV at −3. With self-interaction taken out, the study in r²SCAN traps a hole 1.06 eV from the valence-band top, at a charge of 0. Methods can differ by half an eV or more on such a carrier, even on one structure.", "The following capture's numbers are only for information, and aren't settled, since one of its two states isn't counted as stable. At a charge of +1 the defect can capture an electron from the conduction-band bottom, which frees 1.05 eV. The atoms then move, by 3.6 amu^½ Å in mass-weighted distance, and give 0.47 eV to phonons, so the emission peaks at 0.59 eV. Of that relaxation, 0.06 eV is the correction for the cell's size, mostly for the ions' polarisation beyond it. The motion and its forces are only those within the cell. By the forces that set off that motion, the phonons' mean energy is 39 meV, and so the Huang–Rhys factor is 12. That makes the band 0.32 eV wide at half its height in the cold, and 0.40 eV at 300 K. The two states' parabolas cross 0.18 eV up, which is the classical barrier to capture without light. Any error in HSE06's gap passes into these energies. This capture is at the level (+1/0), 1.02 eV above the valence-band top and 1.05 eV below the conduction-band bottom. That isn't among the levels above, since the state at a charge of 0 misses being stable by 0.03 eV where it comes nearest. In that state, with one unpaired electron and 66% of the atoms' spin on two Nb, it has 3 Nb at 2.49 to 3.03 Å, 2 Ca at 2.58 to 2.98 Å and 3 O at 2.64 to 2.74 Å, where O had 3 Nb at 2.11 Å, 1 Ca at 2.28 Å and 1 O at 2.54 Å (of which 1 O is now 3.51 Å away), and lies 1.1 Å off the site.", "That near the conduction-band bottom, and at so high a charge, (−1/−2) may not lie in the gap at all, given the error of the correction for the cell's size.", "The levels on the other sites are only for information, and are from r²SCAN's energies in the first supercell, counted from HSE06's valence-band top. On O1 it costs 0.08 eV more in mid-gap, and has (+1/0) at 0.85 eV; (0/−1) at 1.27 eV; (−1/−2) at 1.99 eV, though not all of that is settled. On O3 it costs 0.60 eV more in mid-gap, and has (+1/0) at 1.01 eV; (0/−1) at 1.49 eV."]}, "run_times": {"this_property": ["Our DFT code, r²SCAN single point (28 atoms, 24 k-points): 13 s on 4 vCPUs (AMD EPYC).", "Our DFT code, HSE06 single point with band energies (28 atoms, 24 k-points, bands at 6 k-points): 2.9 min on 16 vCPUs (AMD EPYC).", "Our DFT code, r²SCAN single point with band energies (28 atoms, 64 k-points, bands at 4 k-points): 30 s on 4 vCPUs (AMD EPYC).", "Our DFT code, r²SCAN DFPT Γ-point phonons, permittivity and Born charges with their ground state (28 atoms, 48 k-points, further k-points of its own for the field's response): 2.2 min on 16 vCPUs (AMD EPYC).", "pydefect, finite-size charge corrections, 87 runs: 1 to 7 s each on 4 vCPUs, summing to 4.1 min.", "Its runs, timed or not, include those on the perfect crystal, and the semilocal search for the defect's structures."]}}